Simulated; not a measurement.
{"material": "amorphous La₀.₅Y₀.₅O₀.₉₁N₀.₃₉ on GaN", "family": "amorphous insulators on GaN and silicon carbide", "design": {"channel": "GaN", "host": "La", "guest": "Y", "share": 0.5, "nitrogen": 0.3}, "what": "one cell of amorphous La₀.₅Y₀.₅O₀.₉₁N₀.₃₉", "formula": "La21Y21N16O39", "method": "Quenched from the melt with the learned potential PET-MAD, which also gave the vibrations, and relaxed with its cell in r²SCAN (our DFT code). The gap with vibrations is from one snapshot, so its difference from the gap at rest is noisy. A gap is at Γ. It passes over one filled level for every 20 anions, and up to as many empty ones that are spread over fewer than ten atoms. The optical permittivity is from r²SCAN in VASP.", "check_against_measurements": {"summary": "Barriers for holes were compared with 18 photoemission values from three groups, mostly of simple oxides on GaN. A change of insulator within one group's values was 0.63 eV off, against 1.03 eV for predicting no change, but among the metal oxides alone it was hardly better than predicting no change. Barriers for electrons failed the same check (1.6 eV off, no better than no change), and oxynitrides, the interface's own dipole and the other properties are unchecked.", "properties": {"barrier for holes": {"bar": "missed, with an error in a change of 0.63 eV, where 0.5 was allowed and predicting no change gives 1.03", "least_change_taken_as_resolved": "0.65 eV"}}, "failed": {"barrier for electrons": "an error in a change of 1.63 eV, against a bar of 0.50 and 1.60 for predicting no change"}}, "known_limit": "Against 12 measured cases on GaN and SiC, ten of this method's conduction edges were within about 0.8 eV, as often high as low. MgO's was about 3 eV too low, and that of an oxide of Al and Ti 1.5 eV too high. So a change in the barrier for electrons between insulators was no better than predicting none.", "caveats": ["By our own rule, a cell is partly crystallised if its cations' strongest Bragg peak is over half a perfect crystal's. Glassy ones have 0.15 to 0.4 of it, and some lie between.", "The hybrid's gaps of these glasses can miss those of real films by about 2 eV either way. Silica's is 9.9 eV against a measured 8.9 (Afanas'ev and Stesmans, 2000), and MgO's barriers on GaN are 2.3 eV for holes and 0.1 for electrons, against a measured 1.2 and 2.8 (Supardan and colleagues, 2019)."], "quench_ps": 13.8, "partly_crystallised": false, "density_g_cm3": 5.559, "optical_permittivity_zz": 4.886, "gap_ev": {"r2scan": 2.23, "hse06": 2.941, "dielectric_dependent_pbe0": 3.353, "dielectric_dependent_pbe0_with_vibrations": 3.367}, "cations": {"La": {"anions_around": 5.905, "median_bond_angstrom": 2.462}, "Y": {"anions_around": 5.619, "median_bond_angstrom": 2.308}}, "largest_force_left_ev_angstrom": 0.04, "structure_from_learned_potential": {"lattice_angstrom": [[11.914, 0.0, 0.0], [0.0, 11.914, 0.0], [0.0, 0.0, 11.914]], "sites_fractional": [["N", 0.9209, 0.7297, 0.3685], ["La", 0.0597, 0.8573, 0.8429], ["O", 0.9151, 0.8965, 0.1514], ["Y", 0.2944, 0.8007, 0.6194], ["La", 0.0703, 0.1216, 0.4722], ["O", 0.9084, 0.9835, 0.8335], ["O", 0.2257, 0.4959, 0.8605], ["Y", 0.2692, 0.8263, 0.1008], ["O", 0.6785, 0.1608, 0.4341], ["N", 0.2154, 0.0081, 0.037], ["O", 0.3831, 0.9488, 0.6875], ["O", 0.1617, 0.8619, 0.2588], ["N", 0.9529, 0.6633, 0.8474], ["O", 0.2632, 0.6257, 0.0915], ["La", 0.1126, 0.1887, 0.9], ["La", 0.6209, 0.2651, 0.595], ["O", 0.9948, 0.3847, 0.063], ["O", 0.3949, 0.825, 0.4681], ["La", 0.0686, 0.0311, 0.1735], ["Y", 0.8348, 0.2399, 0.388], ["N", 0.1771, 0.9518, 0.5219], ["O", 0.4933, 0.5579, 0.2742], ["La", 0.4286, 0.5378, 0.5964], ["La", 0.3414, 0.9871, 0.8783], ["La", 0.116, 0.5745, 0.7165], ["O", 0.1666, 0.0488, 0.7763], ["N", 0.2507, 0.3099, 0.0544], ["Y", 0.8599, 0.4557, 0.1697], ["O", 0.7387, 0.5403, 0.2823], ["O", 0.4963, 0.07, 0.9957], ["O", 0.2245, 0.1248, 0.2874], ["O", 0.9912, 0.4343, 0.324], ["Y", 0.8559, 0.3298, 0.9263], ["La", 0.353, 0.4672, 0.1606], ["O", 0.9622, 0.8195, 0.6559], ["Y", 0.3605, 0.351, 0.8799], ["Y", 0.1403, 0.4482, 0.4655], ["O", 0.9818, 0.138, 0.0295], ["N", 0.6441, 0.7653, 0.1819], ["Y", 0.0179, 0.7514, 0.2065], ["Y", 0.2922, 0.1088, 0.6413], ["O", 0.7403, 0.1856, 0.947], ["N", 0.6449, 0.0865, 0.6898], ["O", 0.7597, 0.3055, 0.2319], ["N", 0.426, 0.8207, 0.9603], ["Y", 0.5594, 0.9024, 0.0761], ["Y", 0.3529, 0.2602, 0.4045], ["O", 0.9167, 0.9763, 0.4546], ["N", 0.7643, 0.3866, 0.4916], ["N", 0.9788, 0.5128, 0.5793], ["Y", 0.5608, 0.0813, 0.328], ["La", 0.6305, 0.239, 0.1043], ["Y", 0.8892, 0.3585, 0.6467], ["O", 0.4501, 0.7152, 0.7053], ["N", 0.4797, 0.3711, 0.5005], ["Y", 0.0248, 0.8374, 0.4873], ["O", 0.9884, 0.3151, 0.8056], ["La", 0.8308, 0.0053, 0.6576], ["Y", 0.8744, 0.5445, 0.4188], ["O", 0.7074, 0.8354, 0.6647], ["La", 0.7817, 0.8723, 0.304], ["O", 0.9976, 0.186, 0.2974], ["La", 0.8381, 0.6782, 0.6861], ["La", 0.6075, 0.4037, 0.3515], ["O", 0.4862, 0.5347, 0.0153], ["La", 0.8133, 0.6915, 0.9818], ["La", 0.5002, 0.7576, 0.3244], ["Y", 0.619, 0.5881, 0.1399], ["La", 0.8225, 0.0176, 0.0005], ["La", 0.3434, 0.1475, 0.1218], ["La", 0.5425, 0.955, 0.5741], ["O", 0.2076, 0.7467, 0.7765], ["O", 0.6127, 0.9079, 0.3951], ["N", 0.4826, 0.2485, 0.2476], ["Y", 0.6192, 0.4714, 0.8746], ["La", 0.0939, 0.5643, 0.9983], ["O", 0.6692, 0.0417, 0.1721], ["N", 0.4178, 0.0902, 0.469], ["Y", 0.5918, 0.7985, 0.8032], ["N", 0.3776, 0.1871, 0.7931], ["N", 0.7452, 0.4814, 0.0204], ["O", 0.4142, 0.9061, 0.2192], ["O", 0.9125, 0.1944, 0.564], ["La", 0.369, 0.6446, 0.8883], ["O", 0.4555, 0.4801, 0.7766], ["O", 0.1996, 0.2674, 0.5275], ["O", 0.7443, 0.3719, 0.7697], ["O", 0.9408, 0.6158, 0.1141], ["Y", 0.5665, 0.1557, 0.8485], ["O", 0.1016, 0.7718, 0.0273], ["O", 0.2331, 0.3943, 0.3095], ["Y", 0.296, 0.9616, 0.3762], ["Y", 0.0999, 0.314, 0.2039], ["O", 0.6939, 0.8681, 0.9449], ["N", 0.24, 0.5836, 0.5616], ["O", 0.6873, 0.6471, 0.827], ["O", 0.5343, 0.3145, 0.9395]]}, "structure_after_r2scan": {"lattice_angstrom": [[12.058, 0.071, -0.303], [0.071, 11.535, -0.04], [-0.303, -0.04, 12.103]], "sites_fractional": [["N", 0.9389, 0.7173, 0.3555], ["La", 0.0615, 0.8767, 0.8443], ["O", 0.902, 0.8872, 0.1509], ["Y", 0.2893, 0.8157, 0.6137], ["La", 0.064, 0.1129, 0.4801], ["O", 0.8675, 0.9036, 0.8245], ["O", 0.236, 0.5169, 0.8655], ["Y", 0.259, 0.8332, 0.1018], ["O", 0.6836, 0.1632, 0.4392], ["N", 0.2129, 0.0307, 0.0218], ["O", 0.3794, 0.9677, 0.6837], ["O", 0.158, 0.88, 0.2539], ["N", 0.9658, 0.6346, 0.8538], ["O", 0.2054, 0.6409, 0.1311], ["La", 0.1325, 0.1956, 0.8968], ["La", 0.6308, 0.2682, 0.5959], ["O", 0.9861, 0.3505, 0.0808], ["O", 0.3904, 0.8256, 0.4662], ["La", 0.0573, 0.0244, 0.1464], ["Y", 0.837, 0.241, 0.3927], ["N", 0.1763, 0.9489, 0.5115], ["O", 0.4952, 0.5609, 0.2682], ["La", 0.4357, 0.5516, 0.596], ["La", 0.3348, 0.9789, 0.8731], ["La", 0.1236, 0.5991, 0.718], ["O", 0.1577, 0.0602, 0.7591], ["N", 0.2491, 0.3307, 0.0513], ["Y", 0.8578, 0.4521, 0.1719], ["O", 0.7414, 0.5428, 0.2812], ["O", 0.4892, 0.071, 0.9912], ["O", 0.221, 0.1436, 0.2752], ["O", 0.9855, 0.4156, 0.3359], ["Y", 0.8668, 0.293, 0.934], ["La", 0.3343, 0.4886, 0.1692], ["O", 0.0077, 0.7832, 0.656], ["Y", 0.3725, 0.3745, 0.893], ["Y", 0.1459, 0.4534, 0.4766], ["O", 0.9658, 0.1189, 0.974], ["N", 0.6335, 0.7656, 0.1863], ["Y", 0.0365, 0.7365, 0.1987], ["Y", 0.2918, 0.1315, 0.646], ["O", 0.7287, 0.1679, 0.9525], ["N", 0.642, 0.0737, 0.6959], ["O", 0.7565, 0.304, 0.238], ["N", 0.3983, 0.822, 0.9877], ["Y", 0.5469, 0.9035, 0.0787], ["Y", 0.3577, 0.2684, 0.4033], ["O", 0.9132, 0.9621, 0.4723], ["N", 0.7698, 0.3926, 0.5009], ["N", 0.9917, 0.5092, 0.5819], ["Y", 0.5623, 0.0808, 0.3287], ["La", 0.6281, 0.2357, 0.1051], ["Y", 0.9001, 0.3599, 0.6571], ["O", 0.4667, 0.7408, 0.706], ["N", 0.4856, 0.3798, 0.5014], ["Y", 0.0316, 0.8226, 0.4844], ["O", 0.998, 0.3349, 0.8264], ["La", 0.8209, 0.999, 0.6455], ["Y", 0.8799, 0.5398, 0.422], ["O", 0.7218, 0.821, 0.636], ["La", 0.7846, 0.8558, 0.2981], ["O", 0.99, 0.1653, 0.3017], ["La", 0.8554, 0.6712, 0.6894], ["La", 0.6092, 0.4082, 0.3534], ["O", 0.4628, 0.5326, 0.0211], ["La", 0.8312, 0.685, 0.9754], ["La", 0.4996, 0.7634, 0.323], ["Y", 0.6128, 0.5868, 0.1336], ["La", 0.8079, 0.9922, 0.9899], ["La", 0.342, 0.1571, 0.1217], ["La", 0.5308, 0.953, 0.5685], ["O", 0.2278, 0.7794, 0.7855], ["O", 0.6179, 0.9047, 0.3981], ["N", 0.4846, 0.2534, 0.2508], ["Y", 0.6388, 0.4655, 0.8635], ["La", 0.0865, 0.5108, 0.9895], ["O", 0.6596, 0.0411, 0.1754], ["N", 0.4203, 0.0935, 0.463], ["Y", 0.6233, 0.8081, 0.7799], ["N", 0.3634, 0.2027, 0.804], ["N", 0.744, 0.4839, 0.0228], ["O", 0.4091, 0.924, 0.225], ["O", 0.914, 0.1911, 0.5768], ["La", 0.3813, 0.6615, 0.8756], ["O", 0.4697, 0.4883, 0.7748], ["O", 0.2032, 0.27, 0.5252], ["O", 0.7531, 0.3549, 0.7713], ["O", 0.9548, 0.599, 0.1051], ["Y", 0.5552, 0.1537, 0.8467], ["O", 0.0787, 0.8304, 0.0314], ["O", 0.2301, 0.405, 0.3195], ["Y", 0.2905, 0.9699, 0.3698], ["Y", 0.0992, 0.3018, 0.2321], ["O", 0.6668, 0.8604, 0.9483], ["N", 0.2466, 0.5971, 0.5681], ["O", 0.7041, 0.6442, 0.8154], ["O", 0.5466, 0.3183, 0.9334]]}, "run_times": ["r²SCAN and HSE06 on the channel's crystal in our DFT code (4 atoms): 11 s on 16 vCPUs (Intel Xeon).", "melt, quench and vibrations of the glass with PET-MAD, 6 runs (97 atoms): 1,298 to 1,517 s each on 4 vCPUs (AMD EPYC).", "r²SCAN relaxation of the glass in our DFT code, 6 runs (97 atoms): 218 to 1,048 s each on 16 vCPUs (AMD EPYC, Intel Xeon).", "levels of the glass in our DFT code, once with HSE06 and twice with dielectric-dependent PBE0, 6 runs (97 atoms): 359 to 1,038 s each on 16 vCPUs (Intel Xeon).", "melt and quench of the insulator on the channel with PET-MAD, 10 runs (277 atoms): 1,206 to 1,757 s each on 16 vCPUs (AMD EPYC).", "r²SCAN relaxation of the stack in our DFT code, 10 runs (367 atoms): 575 to 2,028 s each on 16 vCPUs (AMD EPYC, Intel Xeon)."]}